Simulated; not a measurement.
{"formula": "CaRh6Ge3Sb", "space_group": "P-6m2", "property": "Mössbauer parameters", "of": {"nucleus": "121Sb"}, "method": {"name": "r²SCAN", "program": "dft", "known_error": "In our tests its isomer shifts missed 16 measured ones by 0.5 mm/s on average, and its quadrupole couplings missed 83 measured ones of various elements, three of them Sb's, by 10% in the median."}, "notes": ["The parameters are for atoms at rest. Velocities are for the γ ray of 37.13 keV. The coupling is eQVzz, for the ground level's tabulated quadrupole moment Q of −543 mb (Stone, IAEA, INDC(NDS)-0833, 2021).", "The isomer shift is against InSb, from the density at the nucleus by a straight line that is fitted to the measured shifts of 16 sites. In our tests that line put InSb itself at +0.47 mm/s, and not at zero. How well it ranks similar crystals hasn't been tested.", "Spin–orbit coupling is left out, which can move the gradients at and beside Sb. In our tests it moved some heavy elements' by next to nothing, and Bi's in Bi₂Se₃ by over half."], "structure": {"cell": {"a": 7.306, "c": 3.84}, "sites": [["Ca", "1a", 0, 0, 0], ["Rh", "3j", 0.5378, 0.4622, 0], ["Rh", "3k", 0.1927, 0.8073, 0.5], ["Ge", "3k", 0.8026, 0.1974, 0.5], ["Sb", "1c", "1/3", "2/3", 0]], "relaxed_in": "r²SCAN", "starting_structure": "a calculated one, made by putting other elements into a structure from the Materials Project or the Crystallography Open Database and relaxing it with the learned potential PET-OMat"}, "values": {"sites": {"Sb": {"isomer_shift_mm_per_s": 3.16, "quadrupole_coupling_mm_per_s": -2.01, "Vzz_1e21_V_per_m2": 4.58, "asymmetry": 0, "Vzz_axis": "along c"}}}, "ground_state": {"method": "r²SCAN", "program": "dft", "energy_above_hull_meV_per_atom": 22, "magnetic_order": "none"}, "notes_on_the_results": {"notes": ["By Löwdin's projections, Sb's valence shell holds 1.45 s and 3.20 p electrons, of which the p orbital along the axis of Vzz holds 1.02 electrons, and the two across it 1.09 each on average. These counts move charge from anions to cations, so they compare only between sites with like neighbours, and to about 0.03 electron. In our tests an imbalance of under 0.2 electron followed the gradient poorly. In a few test crystals an s electron was worth about −19 mm/s of shift, and a p electron +1."]}, "run_times": {"this_property": ["r²SCAN single point with electric field gradients (11 atoms, 1,377 k-points): 18 s on 16 vCPUs (AMD EPYC).", "r²SCAN single point with electric field gradients (11 atoms, 637 k-points): 35 s on 4 vCPUs (AMD EPYC).", "r²SCAN single point (11 atoms, 637 k-points): 45 s on 4 vCPUs (AMD EPYC).", "Together these used 10 vCPU-minutes."]}}